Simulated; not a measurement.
{"formula": "Li2TiO3", "space_group": "C2/c", "property": "spin–orbit splittings at the band edges", "method": {"name": "r²SCAN with spin–orbit coupling", "program": "dft", "known_error": "In our tests on 11 semiconductors with no atom heavier than tellurium, r²SCAN's split-off energies were typically 5% under the measured ones (in Carrier and Wei, arXiv:cond-mat/0403409), while its gaps are usually too narrow, and its spin splittings have had only one test against measurement (Sakano et al., arXiv:1205.3005)."}, "notes": ["The bands, and so the gap, were made self-consistent with spin–orbit coupling, with no atom moved.", "The crystal has an inversion, which with time reversal keeps every level twofold, so no band's spins are split.", "Coordinates of k are in the reciprocal axes of the conventional cell.", "The remaining notes are on the crystal's structure and ground state.", "In a wide-gap oxide of Ti, V, Nb, Ta, Mo or W, the gap in r²SCAN is typically 0 to 15% below the measured edge of absorption, by our tests."], "values": {"r²SCAN_gap_without_the_coupling_eV": 3.56, "r²SCAN_gap_with_the_coupling_eV": 3.56, "valence_top_at": "near k = (0, 0.46, 0)", "conduction_bottom_at": "zone-boundary point k = (0.5, 0.5, −0.5)", "valence_spin_splitting_meV": 0, "valence_spin_splitting_coefficient_α_eV_Å": 0, "conduction_spin_splitting_meV": 0, "conduction_spin_splitting_coefficient_α_eV_Å": 0}, "structure": {"cell": {"a": 5.047, "b": 8.761, "c": 9.694, "beta": 100.23}, "sites": [["Li", "4c", 0.25, 0.25, 0], ["Li", "4e", 0, 0.5842, 0.25], ["Li", "8f", 0.2396, 0.4203, 0.4995], ["Ti", "4e", 0, 0.2494, 0.25], ["Ti", "4e", 0, 0.9172, 0.25], ["O", "8f", 0.1057, 0.0842, 0.1365], ["O", "8f", 0.1389, 0.406, 0.1341], ["O", "8f", 0.1401, 0.2371, 0.6364]], "relaxed_in": "r²SCAN", "starting_structure": "a measured one from the Crystallography Open Database"}, "ground_state": {"method": "r²SCAN", "program": "dft", "energy_above_hull_meV_per_atom": 0, "magnetic_order": "none"}, "notes_on_the_results": {"notes": ["Without the coupling, neither edge is a threefold level that lies clear of the other bands, so no split-off energy is given."]}, "run_times": {"this_property": ["r²SCAN+SOC single point with band energies (24 atoms, 50 k-points, with a search for the band edges over many further k-points): 19 s on 16 vCPUs (AMD EPYC)."]}}